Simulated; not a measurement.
{"subject": "Segregation of Mg in place of Al to the Σ5 (310)[001] symmetric tilt boundary of Al3Sc (L12)", "series": ["Guests in place of Al at the Σ5 (310)[001] symmetric tilt boundary of Al3Sc (L12), in which the guest changes", "Mg in place of Al at the grain boundaries of Al3Sc (L12), in which the boundary changes"], "method": "Plane-wave PAW r²SCAN, at a cutoff of 330 eV, with no spin–orbit coupling, zero-point energy or entropy. The periodic cell has 176 sites and one guest for every 1.06 nm² of the boundary, 8.2 Å from its images. Its size is fixed, and its second boundary, whose atoms are held, is 14.6 Å away. The learned potential PET-MAD proposed forms at the boundary from 97 starts. r²SCAN relaxed 8 of those forms, mostly the likeliest to be lowest. The perfect crystal, in a cell of 108 sites, was searched likewise. Throughout, the perfect crystal included, the guest replaces one Al atom. It may prefer another sort of site, which isn't compared here. A guest beside a vacancy wasn't tried, and a large one may lie lower there. Relaxations ran to 0.015 eV/Å, looser than the program's default, on 4 k-points with a Gaussian smearing of 0.25 eV. Each energy is a single point on 19 k-points, at a smearing of 0.15 eV, with a search for lower electronic states, extrapolated to no smearing. In those the program solves a few k-points and interpolates to the rest, which isn't its default, and the search's trials take a coarser mesh. The other cells' meshes are about as dense. The other methods are such single points on r²SCAN's lowest structures, scaled to their own volume of Al3Sc: PBEsol (300 eV, lengths × 0.9961) and RPBE (300 eV, lengths × 1.0128). Neighbours are an element's atoms up to 1.25 times as far as its nearest. A Bader charge is left out where the program warned that the basins are ill-defined. A segregation energy is a form's energy less that of the guest's lowest form in the perfect crystal, so a negative one means that the boundary binds it. Whether the guest would dissolve or precipitate isn't tested.", "known_errors": "In our tests on 6 cases in conducting compounds, twice the area moved the lowest segregation energy by 0.03 eV on average (3% of the mean size, and at most 0.05 eV), and the change in the work of separation by 0.02 eV on average (2% of the mean size, and at most 0.03 eV). Harder searches on other potentials found a form over 0.05 eV lower, in the bulk or at the boundary, in 1 of 20 random cases, and on the faces in 1 of 20. The wider cells were of NiAl, RuAl and TiN, the searches were in those, ZrN and TaN, and neither had a silicide or an antisite.", "lab_check": "Too few measurements could be compared to pass or fail our segregation energies in conducting compounds. Against the only one, a loosely measured free energy in NiAl, r²SCAN bound the guest too strongly, by 438% of the measured size.", "clean_boundary": {"method": "r²SCAN", "crystal": "L12", "sigma": 5, "disorientation_deg": 36.87, "energy_J_m2": 0.948, "excess_volume_A": 0.36, "work_of_separation_J_m2": 2.34, "roomiest_hole_radius_A": 2.33, "roomiest_hole_radius_in_the_bulk_A": 2.04, "repeat_in_coincidence_cells": 1, "found_by": "A search of 14,203 trials on interatomic potentials, ranked by the learned PET-MAD, varied the grains' slide, the boundary's number of atoms and its repeat, at the crystal's composition. r²SCAN relaxed the lowest candidates, and this is the lowest of those that ended soundly, or the simplest that ties with it."}, "in_the_perfect_crystal": [{"form": "in place of Al", "r²SCAN": {"site_without_the_guest": {"neighbours": "4 Sc at a mean 2.89 Å and 8 Al at a mean 2.89 Å", "Voronoi_volume_A3": 17.1}, "guest_to_neighbours_A": {"Al": [2.91, 2.91, 2.91, 2.91, 2.91, 2.91, 2.91, 2.91], "Sc": [2.94, 2.94, 2.94, 2.94]}, "guest_Voronoi_volume_A3": 17.6, "largest_move_of_the_host_A": 0.05, "guest_Bader_charge_e": 1.47}}], "at_the_boundary": [{"form": "in place of Al, 1.2 Å from the plane", "such_places_per_nm2": 1.89, "r²SCAN": {"site_without_the_guest": {"neighbours": "8 Al at a mean 2.86 Å and 3 Sc at a mean 3.01 Å", "Voronoi_volume_A3": 18.1}, "guest_to_neighbours_A": {"Al": [2.77, 2.77, 2.82, 2.83, 2.94, 2.99, 2.99, 3.01, 3.4], "Sc": [3.0, 3.0, 3.27]}, "guest_Voronoi_volume_A3": 18.9, "largest_move_of_the_host_A": 0.07, "guest_Bader_charge_e": 1.45, "segregation_energy_eV": -0.34}}, {"form": "in place of Al, 0.9 Å from the plane", "such_places_per_nm2": 1.89, "r²SCAN": {"site_without_the_guest": {"neighbours": "8 Al at a mean 2.74 Å and 2 Sc at a mean 3.01 Å", "Voronoi_volume_A3": 16.8}, "guest_to_neighbours_A": {"Al": [2.69, 2.74, 2.75, 2.76, 2.76, 2.77, 2.86, 2.86], "Sc": [3.09, 3.09]}, "guest_Voronoi_volume_A3": 17.7, "largest_move_of_the_host_A": 0.07, "guest_Bader_charge_e": 1.45, "segregation_energy_eV": -0.29}}, {"form": "in place of Al, 1.2 Å from the plane", "such_places_per_nm2": 1.89, "r²SCAN": {"site_without_the_guest": {"neighbours": "8 Al at a mean 2.85 Å and 4 Sc at a mean 3.12 Å", "Voronoi_volume_A3": 17.8}, "guest_to_neighbours_A": {"Al": [2.68, 2.68, 2.89, 2.93, 2.93, 2.97, 2.97, 2.97], "Sc": [3.0, 3.0, 3.23, 3.44]}, "guest_Voronoi_volume_A3": 18.6, "largest_move_of_the_host_A": 0.08, "segregation_energy_eV": -0.15}}, {"form": "in place of Al, 2.5 Å from the plane", "such_places_per_nm2": 1.89, "r²SCAN": {"site_without_the_guest": {"neighbours": "9 Al at a mean 2.86 Å and 3 Sc at a mean 3.00 Å", "Voronoi_volume_A3": 17.0}, "guest_to_neighbours_A": {"Al": [2.76, 2.76, 2.85, 2.85, 2.88, 2.93, 2.95, 2.95, 2.95], "Sc": [2.98, 2.98, 3.2]}, "guest_Voronoi_volume_A3": 17.5, "largest_move_of_the_host_A": 0.06, "guest_Bader_charge_e": 1.49, "segregation_energy_eV": -0.09}}, {"form": "in place of Al, 2.2 Å from the plane", "such_places_per_nm2": 1.89, "r²SCAN": {"site_without_the_guest": {"neighbours": "8 Al at a mean 2.84 Å and 3 Sc at a mean 2.97 Å", "Voronoi_volume_A3": 17.7}, "guest_to_neighbours_A": {"Al": [2.77, 2.77, 2.79, 2.79, 2.96, 2.96, 2.97, 2.97, 3.39], "Sc": [2.94, 3.07, 3.13]}, "guest_Voronoi_volume_A3": 18.4, "largest_move_of_the_host_A": 0.07, "guest_Bader_charge_e": 1.5, "segregation_energy_eV": -0.06}}, {"form": "in place of Al, 1.9 Å from the plane", "such_places_per_nm2": 1.89, "r²SCAN": {"site_without_the_guest": {"neighbours": "8 Al at a mean 2.83 Å and 4 Sc at a mean 3.05 Å", "Voronoi_volume_A3": 17.2}, "guest_to_neighbours_A": {"Al": [2.7, 2.75, 2.84, 2.84, 2.93, 2.93, 2.93, 2.94], "Sc": [2.97, 2.99, 3.21, 3.21]}, "guest_Voronoi_volume_A3": 17.8, "largest_move_of_the_host_A": 0.05, "guest_Bader_charge_e": 1.48, "segregation_energy_eV": 0.01}}, {"form": "in place of Al, 0.7 Å from the plane (the roomiest site)", "such_places_per_nm2": 1.89, "r²SCAN": {"site_without_the_guest": {"neighbours": "6 Al at a mean 2.78 Å and 4 Sc at a mean 3.04 Å", "Voronoi_volume_A3": 18.7}, "guest_to_neighbours_A": {"Al": [2.59, 2.78, 2.84, 2.84, 2.95, 2.95], "Sc": [2.95, 2.96, 3.25, 3.26]}, "guest_Voronoi_volume_A3": 19.6, "largest_move_of_the_host_A": 0.09, "guest_Bader_charge_e": 1.33, "segregation_energy_eV": 0.03}}, {"form": "in place of Al, 0.6 Å from the plane (the tightest site)", "such_places_per_nm2": 1.89, "r²SCAN": {"site_without_the_guest": {"neighbours": "7 Al at a mean 2.74 Å and 3 Sc at a mean 2.90 Å", "Voronoi_volume_A3": 16.5}, "guest_to_neighbours_A": {"Al": [2.78, 2.79, 2.79, 2.79, 2.79, 2.8, 2.8], "Sc": [2.95, 2.97, 2.97]}, "guest_Voronoi_volume_A3": 17.5, "largest_move_of_the_host_A": 0.08, "guest_Bader_charge_e": 1.28, "segregation_energy_eV": 0.33}}], "lowest_form": {"segregation_energy_eV": {"r²SCAN": -0.34, "PBEsol": -0.32, "RPBE": -0.29}, "agreement": "The methods agree on the sign. In r²SCAN, PBEsol and RPBE the boundary binds the guest. They span 0.05 eV, or 15% of the largest."}, "cohesion": {"method": "The cell is parted at the weakest cut that was found for the clean boundary (others may be as weak) by 13 Å of vacuum, with a dipole correction, and relaxed. The change in the work of separation is the guest's energy on the faces less that in its lowest form at the boundary (Rice and Wang's measure), so a positive one strengthens it and a negative one embrittles it. This is ideal brittle parting, with no plasticity, and it matters only as far as the guest gathers there. r²SCAN relaxed 7 of the potential's forms on the faces.", "lab_check": "Too few measurements could be compared to pass or fail our changes to cohesion in conducting compounds. r²SCAN had the right sign for 0 of 2 guests that mechanical tests find to strengthen NiAl's boundaries, or for 2 of 2 with the guest left where the cut finds it. No other compound was checked.", "with_the_guest_in_its_lowest_form_on_or_just_under_either_face": {"form": "in place of Al, 1.0 Å beneath the outermost plane of a face that ends in Al, though open to the vacuum", "r²SCAN": {"site_without_the_guest": {"neighbours": "5 Al at a mean 2.78 Å and 2 Sc at a mean 2.88 Å"}, "guest_off_that_site_A": 0.37, "guest_to_neighbours_A": {"Al": [2.91, 2.91, 2.91, 2.98, 3.08], "Sc": [3.07, 3.07]}, "largest_move_of_the_host_A": 0.12, "guest_Bader_charge_e": 1.3, "change_in_work_function_eV": -0.11, "segregation_energy_eV": -0.57}, "change_in_work_of_separation_eV_per_guest": {"r²SCAN": -0.23, "PBEsol": -0.28, "RPBE": -0.2}, "at_this_coverage": {"r²SCAN": {"J_m2": -0.03, "percent_of_the_clean_work": -1.5}}, "agreement": "The methods agree on the sign. In r²SCAN, PBEsol and RPBE it lowers the work of separation of the boundary. They span 0.08 eV, or 29% of the largest."}, "with_the_guest_left_where_that_cut_finds_it": {"form": "0.6 Å beyond the outermost plane of a face that ends in Al, with one Al site left empty on the other face", "r²SCAN": {"site_without_the_guest": {"neighbours": "6 Al at a mean 2.82 Å and 2 Sc at a mean 2.97 Å"}, "guest_to_neighbours_A": {"Al": [2.8, 2.8, 2.82, 2.87, 2.87]}, "largest_move_of_the_host_A": 0.2, "guest_Bader_charge_e": 1.22, "change_in_work_function_eV": -0.28, "segregation_energy_eV": -0.34}, "change_in_work_of_separation_eV_per_guest": {"r²SCAN": 0.0, "PBEsol": 0.05, "RPBE": 0.04}, "at_this_coverage": {"r²SCAN": {"J_m2": 0.0, "percent_of_the_clean_work": 0.0}}, "agreement": "In r²SCAN, PBEsol and RPBE the value is within 0.05 eV of zero."}}, "structure": {"about": "The lowest form at the boundary, relaxed in r²SCAN, in Å, from the guest outwards. The boundary is normal to z.", "cell": [[8.173, 0.0, 0.0], [4.087, 12.923, 0.0], [0.0, 0.0, 29.149]], "atoms": "Mg 0.00 0.00 0.00; Al 2.08 0.57 -1.74; Al -2.09 0.57 -1.74; Al 2.09 -1.88 -0.29; Al -2.09 -1.88 -0.29; Al 0.00 -2.62 1.33; Al 2.06 -0.59 2.10; Al -2.06 -0.59 2.10; Sc 2.07 2.02 0.79; Sc -2.07 2.02 0.79; Al 0.00 1.36 2.68; Sc 0.00 2.61 -1.97; Al 0.00 -0.09 -3.40; Sc 0.00 -3.63 -1.57; Al 2.05 -1.90 -2.94; Al -2.05 -1.90 -2.94; Al 4.09 0.06 0.09; Al 0.00 3.93 1.26; Al 0.00 -1.23 3.99; Al -2.05 -4.40 0.71; Al 2.05 -4.40 0.71; Al 2.05 1.89 -4.10; Al -2.05 1.89 -4.10; Al -4.09 -2.59 1.37; Al -2.04 4.59 -0.51; Al 2.05 4.59 -0.51; Sc 2.04 -3.19 3.38; Sc -2.04 -3.19 3.38; Al 4.09 1.36 2.70; Sc -2.04 0.71 4.63; Sc 2.04 0.71 4.63; Al -2.04 3.31 3.33; Al 2.04 3.31 3.33; Sc 4.09 2.61 -1.96; Al -4.09 -0.08 -3.44; Sc 0.00 -2.61 -4.82; Sc -4.09 -3.66 -1.59; Al 2.04 4.40 -3.05; Al -2.05 4.40 -3.05; Al 0.00 -5.10 2.69; Al 4.09 3.97 1.28; Al 2.04 -0.67 -5.44; Al -2.05 -0.67 -5.44; Al -4.09 -1.23 4.00; Al 0.00 2.66 5.27; Al 0.00 3.80 -4.73; Sc 0.00 1.25 -6.06; Al -2.04 -5.78 -1.55; Al 2.04 -5.78 -1.55; Al 0.00 -6.33 0.04; Al 2.04 -4.50 -3.97; Al -2.04 -4.50 -3.97; Al 0.00 -3.81 5.31; Al -2.04 -1.87 5.95; Al 2.04 -1.87 5.95; Sc -2.04 5.90 2.06; Sc 2.04 5.90 2.06; Al 0.00 0.07 6.57; Al 0.00 5.24 3.99; Sc -4.09 -2.61 -4.83; Al -4.09 -5.10 2.69; Al 4.09 2.66 5.28; Sc 0.00 6.38 -3.38; Al 4.09 3.80 -4.73; Sc 4.09 1.25 -6.08; Al 0.00 -1.32 -7.37; Al -4.09 -6.33 0.04; Al -2.04 -5.75 4.66; Al 2.04 -5.75 4.66; Al 2.04 3.20 -6.68; Al -2.04 3.20 -6.68; Al -4.09 -3.81 5.31; Al 2.04 -3.27 -6.70; Al -2.04 -3.27 -6.70; Al 4.09 0.07 6.57; Al 4.09 5.24 3.99; Al -2.04 2.02 7.21; Al 2.04 2.02 7.21; Sc -2.04 4.60 5.95; Sc 2.04 4.60 5.95; Al 0.00 -5.20 -6.00; Al 2.04 5.83 -5.38; Al -2.05 5.83 -5.38; Al 2.04 0.62 -8.01; Al -2.04 0.62 -8.01; Al 0.00 -2.51 7.91; Sc 4.09 6.38 -3.38; Al -4.09 -1.32 -7.37; Sc -2.04 -4.45 7.26; Sc 2.04 -4.45 7.26; Sc -2.04 -0.55 8.51; Sc 2.04 -0.55 8.51; Al 0.00 3.97 7.88; Al -4.09 -5.21 -6.00; Sc 0.00 5.14 -7.32; Al 0.00 2.56 -8.63; Al 0.00 -6.38 6.58; Al 0.00 1.36 9.14; Al -4.08 -2.51 7.91; Sc 0.00 -3.91 -8.63; Al 2.04 -1.97 -9.30; Al -2.04 -1.97 -9.30; Al 4.09 3.97 7.88; Sc 4.09 5.14 -7.32; Al 4.09 2.56 -8.63; Sc 0.00 -0.03 -9.95; Al -4.09 -6.38 6.58; Al 4.09 1.36 9.14; Al 2.04 -5.84 -8.00; Al -2.04 -5.84 -8.00; Sc -4.09 -3.91 -8.63; Sc -2.04 3.31 9.75; Sc 2.04 3.31 9.75; Al -2.04 4.51 -9.27; Al 2.04 4.51 -9.27; Al -2.04 -3.10 9.85; Al 2.04 -3.10 9.85; Al 0.00 -5.12 9.20; Al 0.00 -1.18 10.49; Al -2.04 5.90 8.58; Al 2.04 5.90 8.58; Sc -4.09 -0.03 -9.95; Al -2.04 1.92 -10.59; Al 2.04 1.92 -10.59; Al -4.08 -5.12 9.20; Al -4.09 -1.18 10.49; Al 2.04 0.79 11.16; Al -2.04 0.79 11.16; Al 0.00 -2.62 -11.25; Al -2.04 -4.55 -10.59; Al 2.04 -4.56 -10.59; Al 0.00 5.20 10.60; Al 0.00 6.44 -9.93; Sc 0.00 3.87 -11.20; Al 0.00 2.60 11.63; Al 2.04 -0.66 -11.89; Al -2.04 -0.66 -11.89; Al 0.00 -3.69 11.53; Al -4.09 -2.62 -11.25; Al 4.09 5.20 10.60; Al 4.09 6.44 -9.93; Sc 4.09 3.87 -11.20; Al 0.00 1.27 -12.48; Al 4.09 2.60 11.63; Sc -2.04 -5.68 11.21; Sc 2.04 -5.68 11.21; Al -4.09 -3.69 11.53; Al 0.00 0.16 12.87; Sc -2.04 -1.88 12.64; Sc 2.04 -1.88 12.64; Al 4.09 1.27 -12.48; Al -2.04 5.78 -11.89; Al 2.04 5.78 -11.89; Al 4.09 0.16 12.87; Sc 0.00 -5.22 -12.52; Al -2.04 3.27 -13.24; Al 2.04 3.27 -13.24; Sc -2.04 4.33 12.99; Sc 2.04 4.33 12.99; Al -2.04 -3.26 -13.31; Al 2.04 -3.26 -13.31; Sc 0.00 -1.31 -13.79; Sc -4.09 -5.22 -12.52; Sc -4.09 -1.31 -13.79; Al 0.00 2.53 14.28; Al 0.00 -6.46 13.03; Al 0.00 -3.90 14.06; Al -2.04 0.63 -14.50; Al 2.04 0.63 -14.50; Al 0.00 5.06 -13.88; Al 4.09 2.53 14.28; Al -4.09 -6.46 13.03; Al -4.09 -3.90 14.06; Al 4.09 5.06 -13.88; Al -2.04 -5.90 -14.53; Al 2.04 -5.90 -14.53"}, "run_times": ["relaxations with the learned potential PET-MAD, which propose the guest's sites, 3 runs (108 to 176 atoms): 112 to 460 s each on 16 vCPUs (AMD EPYC, Intel Xeon).", "r²SCAN relaxation, 21 runs (108 to 176 atoms): 29 to 756 s each on 8 vCPUs (AMD EPYC, Intel Xeon).", "r²SCAN single point, with a search for lower electronic states, in the DFT code, 2 runs (108 atoms): 216 to 244 s each on 8 vCPUs (AMD EPYC).", "PBEsol stresses of the perfect crystal, for its lattice, in the DFT code (4 atoms): 5 s on 16 vCPUs (AMD EPYC).", "PBEsol single point, with a search for lower electronic states, in the DFT code, 2 runs (108 atoms): 84 to 99 s each on 8 vCPUs (AMD EPYC).", "RPBE stresses of the perfect crystal, for its lattice, in the DFT code (4 atoms): 5 s on 16 vCPUs (AMD EPYC).", "RPBE single point, with a search for lower electronic states, in the DFT code, 2 runs (108 atoms): 97 to 107 s each on 8 vCPUs (AMD EPYC).", "r²SCAN single point, with a search for lower electronic states, in the DFT code, 2 runs (176 atoms): 31 to 44 s each on one H200.", "r²SCAN single point, with a search for lower electronic states, in the DFT code, 10 runs (176 atoms): 379 to 1,046 s each on 16 vCPUs (AMD EPYC, AMD EPYC 9755, Intel Xeon).", "PBEsol single point, with a search for lower electronic states, in the DFT code, 3 runs (176 atoms): 331 to 535 s each on 16 vCPUs (AMD EPYC, Intel Xeon).", "PBEsol single point, with a search for lower electronic states, in the DFT code (176 atoms): 21 s on one H100.", "RPBE single point, with a search for lower electronic states, in the DFT code, 3 runs (176 atoms): 269 to 517 s each on 16 vCPUs (AMD EPYC).", "RPBE single point, with a search for lower electronic states, in the DFT code (176 atoms): 24 s on one H100.", "PBEsol single point, with a search for lower electronic states, in the DFT code (176 atoms): 23 s on one H200.", "RPBE single point, with a search for lower electronic states, in the DFT code (176 atoms): 24 s on one H200."]}